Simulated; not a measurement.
{"formula": "La3LuSe6", "space_group": "Pnnm", "property": "the band gap in LAK, TASK, mTASK or HLE17, semilocal stand-ins for a hybrid", "method": {"name": "a meta-GGA made for gaps, starting from the crystal as relaxed in r²SCAN+rVV10", "program": "VASP 6.6.1", "settings": {"functional": "LAK"}, "run_in": "LAK", "in_general": "Each meta-GGA is self-consistent on the ground state's structure and magnetic order, without spin–orbit coupling. Against measured gaps, our mean signed errors for s–p semiconductors and for insulators over 4.5 eV were: TASK +0.1 and −0.5 eV, mTASK +0.4 and +0.5, LAK −0.2 and −2.4, HLE17 −0.3 and −1.7, and r²SCAN −0.6 and −2.5. All were low for oxides with empty d shells, and TASK averaged −0.7 in oxides and fluorides. VASP gives the levels, and our own scripts find the band edges. Any check in GPAW calls Libxc through a wrapper of our own for LAK and HLE17, and makes some of its PAW files afresh."}, "structure": {"cell": {"a": 14.684, "b": 17.66, "c": 4.166}, "sites": [["La", "4g", 0.2483, 0.1003, 0], ["La", "4g", 0.3191, 0.8492, 0], ["La", "4g", 0.4512, 0.2817, 0], ["Lu", "2a", 0, 0, 0], ["Lu", "2c", 0, 0.5, 0], ["Se", "4g", 0.1039, 0.2458, 0], ["Se", "4g", 0.1248, 0.89, 0], ["Se", "4g", 0.1865, 0.71, 0], ["Se", "4g", 0.187, 0.4772, 0], ["Se", "4g", 0.4091, 0.5774, 0], ["Se", "4g", 0.4767, 0.1046, 0]], "relaxed_in": "r²SCAN+rVV10", "starting_structure": "a measured one from the Crystallography Open Database"}, "values": {"band_gap_in_LAK_in_eV": 0.92, "excess_of_the_least_direct_gap_over_the_band_gap_in_LAK_in_eV": 0}, "notes_on_the_results": {"notes": ["Band gap in LAK, by VASP, on the structure that r²SCAN+rVV10 gave: 0.92 eV, direct, at Γ.", "Band gap in r²SCAN+rVV10 itself, by our DFT code in the ground state: 0.68 eV, direct, at Γ."]}, "run_times": {"this_calculation": ["VASP, LAK ground state and band-edge search (40 atoms, 16 k-points): 4.1 h on 16 vCPUs (Intel Xeon)."]}}